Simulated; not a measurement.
{"formula": "Mg4GaSi3", "space_group": "Pmm2", "property": "optical response and colour of a metal", "method": {"name": "r²SCAN", "program": "dft", "known_error": "In our tests on 21 metals, its reflectance near 633 nm missed the measured one by 4 percentage points in the median, but by 19 to 28 in copper, TiN and AuAl₂, and in an earlier test by 38 in VN."}, "notes": ["The spectrum is that of independent particles, without local fields or spin–orbit coupling. The free electrons' damping isn't calculated, but taken as 0.1 eV. The transitions between bands are smeared by 0.1 eV, and their lifetimes, which would smooth peaks and dips, are left out.", "A reflectance is a flat surface's at normal incidence, and the colour is that of its mirror reflection in daylight. They and ε are means over polarisations. The film is free-standing and has that mean ε, and the sunlight is AM1.5G. The sphere is far smaller than the wavelength, and a value for a range is a mean over photon energy. The dip is the lowest clear local minimum from 390 to 750 nm, and its place is only rough.", "The lowest plasmon is taken as the first energy at which ε₁ rises through zero with an ε₂ under 2, or under 5 if that zero is sharp. The strongest peak of energy loss can lie far higher. Over 8 eV ε₁ often grazes zero, so the plasmon can be many eV wide, and another zero could have counted. Its energy hasn't been tested against measurement."], "values": {"unscreened_plasma_energy_of_free_electrons_eV": 4.75, "least_unscreened_plasma_energy_over_polarisations_eV": 3.95, "polarisation_of_plasmon_and_onset": "along b", "lowest_plasmon_eV": 14.66, "interband_onset_eV": null, "reflectance_percent": {"450 nm": 56, "550 nm": 47, "633 nm": 42, "650 nm": 42}, "permittivity_at_633_nm": {"ε1": 14, "ε2": 14}, "dip_in_reflectance": {"wavelength_nm": 730, "reflectance_percent": 37}, "interband_ε2": {"0.5 eV": 33, "0.75 eV": 12, "1 eV": 11, "1.25 eV": 11, "1.5 eV": 10, "2 eV": 14, "3 eV": 36, "5 eV": 6.7}, "colour_CIELAB": {"L*": 74, "a*": 0, "b*": -9, "C*": 9}, "sunlight_absorbed_by_an_opaque_piece_percent": 47, "daylight_through_a_10_nm_film_percent": 22, "width_of_hyperbolic_range_eV": 0.0, "absorption_of_a_small_sphere_in_water_um2_per_um3": {"400 to 700 nm": 7.1, "700 to 1350 nm": 8.3}, "mean_interband_ε2_from_800_to_2500_nm": 13}, "structure": {"cell": {"a": 3.797, "b": 4.123, "c": 9.656}, "sites": [["Mg", "1a", 0, 0, 0], ["Mg", "1b", 0, 0.5, 0.5015], ["Mg", "1c", 0.5, 0, 0.2834], ["Mg", "1d", 0.5, 0.5, 0.7795], ["Ga", "1a", 0, 0, 0.7202], ["Si", "1b", 0, 0.5, 0.219], ["Si", "1c", 0.5, 0, 0.5607], ["Si", "1d", 0.5, 0.5, 0.0639]], "relaxed_in": "r²SCAN", "starting_structure": "a guess, made by putting other elements into another crystal's structure, and relaxing or resizing it with learned potentials"}, "ground_state": {"method": "r²SCAN", "program": "dft", "energy_above_hull_meV_per_atom": 109, "magnetic_order": "none"}, "notes_on_the_results": {"notes": ["The free electrons' plasma energy is 4.75 eV (4.5 along a, 5.7 along b and 3.9 along c). The plasmon is given for light polarised along b, where the crystal conducts best. That polarisation's ε₁ first rises through zero at 1.59 eV, but with an ε₂ of 5.2 that is too damped to count as a plasmon. The lowest zero that is sharp, or has little loss, is the plasmon at 14.66 eV.", "Up to 8 eV, the mean ε₂ of the transitions between bands has a local peak of 36 at 3.0 eV. For light polarised along b, the ε₂ of the transitions between bands is already over 1 at 0.3 eV, the lowest energy that is looked at, so no onset is given. A clear window, in which it stays under 1 just above the plasmon, is looked for only where the plasmon lies under 5 eV.", "At 633 nm, by axis, ε is 22 + 15i along a, 7.3 + 8.2i along b and 14 + 19i along c. Depending on the polarisation, it reflects 47% along a, 33% along b and 48% along c, a contrast of 15 points.", "Between 0.5 and 5 eV, a small sphere of it in water absorbs with its most prominent peak at 1.48 eV, where its cross-section for each volume is 14 μm² per μm³ and ε is −3.2 + 5.2i for the polarisation that absorbs most. By 5 eV that cross-section has risen further, to 55. The sphere's plasmon needs ε₁ near −3.5 and a small ε₂.", "From 0.87 eV to 1.59 eV, ε₁ is negative for one polarisation and positive for another, and that is the widest of several such stretches. But to count as hyperbolic it has to be larger in size than ε₂ in both, and no such range is 0.05 eV wide. Within that stretch it comes nearest at 1.44 eV, where ε is 11 + 12i along a, −4.5 + 5.2i along b and 8.8 + 15i along c."]}, "run_times": {"this_property": ["r²SCAN single point with independent-particle optics (8 atoms, 432 k-points, 216-point k-mesh for the optics, 80 bands, k·p interpolation between the k-points): 2.1 min on 4 vCPUs (Intel Xeon)."]}}